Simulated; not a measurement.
{"fragment": "PF3", "formula": "PF3", "covered_by": "Si*, 26 in the cell, or 16.5 a nm²", "face": "IrSi(011)", "about": "Part of a network of reactions for the thermal atomic layer deposition of IrSi on itself. The slab was cut from the crystal at rev-vdW-DF2's lattice (a = 5.556, b = 3.295, c = 6.265 Å), and is 7.4 Å thick, with its lowest 50% of atoms held and Si outermost. In rev-vdW-DF2 it had the lowest surface energy, by only 1 to 3%, of 38 endings of 9 low-index faces that aren't polar, each in its smallest cell, at chemical potentials midway between those of the film's equilibria with its two neighbouring solids. In rev-vdW-DF2's tests of this slab with Cl, CO and an adatom, a finer k-mesh than the energies' moved an energy of adsorption by up to 0.03 eV (1.6%), and more held layers by 0.07 eV (4.1%), where the percentages are of those energies' mean size.", "method": "Plane-wave PAW DFT in our DFT code. rev-vdW-DF2 made the structures and vibrations, from starts that learned potentials proposed, and r²SCAN+rVV10, optB88-vdW and RPBE are single points on those structures. optB88-vdW is close kin to rev-vdW-DF2, so their agreement shows little. RPBE has no dispersion, so it binds large fragments too weakly, to the slab and to each other. A star marks what is adsorbed. Energies are electronic, with no zero-point energy unless they say so. PET-MAD ran with D3 dispersion. The slab is Ir48Si48, with its lowest 48 atoms held, in a cell of 1.57 nm² by 27.5 Å, with a dipole correction. Its k-mesh is 2×2 shifted for structures and 2×2 shifted for energies, which are extrapolated from a Gaussian smearing of 0.2 eV. Each energy had a search for lower electronic states. rev-vdW-DF2's also tested for a magnet, and the other methods have spin only where it found one. In a bond or a structure the slab's atoms are marked (s) and the layer's (l), and z is from the slab's highest atom under the layer alone. Atoms count as bonded within 1.22 times the sum of their covalent radii plus 0.1 Å, and hollows of different stacking aren't told apart. Wavenumbers are with the slab held still, so by the reduced mass the stretch of a bond to one of its atoms is too low, by up to about half where that atom is much the lighter. The layer is held still too, so the stretch of a heavy atom's bond to one of its light atoms can be several times too low. The layer serves as the surface. Its atoms stay near their places in the lowest arrangement found in which all touch the slab, and none of the slab's moves by over about 1.8 Å. Each energy is taken against that layer alone. Whatever the equation names is added to the whole layer. Whether such a layer would form, or last at a process's temperature, isn't tested here.", "the_layer_alone_in_rev-vdW-DF2": {"copies_by_their_bonds": {"Si to 1 Si": 8, "Si to 1 Ir and 1 Si": 7, "Si to 2 Ir and 1 Si": 5, "Si to 1 Ir and 2 Si": 4, "Si to 2 Ir": 1, "no bond to the slab": 1}, "contacts_of_bonding_length_between_copies": {"Si–Si": 40}}, "known_errors": ["Against 9 binding energies of H, O and small molecules on Ru, Rh and Ir, derived from measurements, the mean absolute error was 0.33 eV (29% of the mean size) in rev-vdW-DF2, 0.49 (43%) in r²SCAN+rVV10, 0.33 (29%) in optB88-vdW and 0.29 (25%) in RPBE. In rev-vdW-DF2, all of them were too strong. RPBE's error is mostly that of NH₃ and two alkanes, which it binds too weakly or not at all. In rev-vdW-DF2, 7 differences between them of over 0.2 eV (0.61 on average) were 25% off, and 100% had the right sign. So rev-vdW-DF2 missed our pass mark (0.2 eV and 25%, with differences under 50% off and 85% right in sign). Trends between faces are barely tested. No measured case had a halogen, a precursor or a large ligand, or was on Mo or a compound.", "That check is of clean faces. Among spectators only two values were checked, water's binding among O on Ru and CO's barrier to burning among O on Rh (with 0.44 of a layer, against the measured 0.5), and the mean absolute error was 0.18 eV (20% of the mean size) in rev-vdW-DF2, 0.33 (37%) in r²SCAN+rVV10, 0.18 (21%) in optB88-vdW and 0.27 (30%) in RPBE. These are too few for a pass.", "A lower arrangement may exist. A fragment that is no step's reactant has seldom had such a start.", "Of 161 random states and tops on covered faces, a search twice as long from another seed found one lower by over 0.1 eV for 29 (18%), by 1.12 eV at most, and only a higher one for 25. It found one for 1 of the 2 that had none.", "In 14 random cases with no spin in the narrower cells, VASP's r²SCAN+rVV10 gave the saddles' heights over their two ends within 0.008 eV of this program's on average (1.0% of their mean size), and 0.04 eV at worst."], "search": "The learned potential PET-MAD relaxed 112 starts, and then 64 changes to the lowest. Another learned potential relaxed the lowest again, with more starts. DFT relaxed 5 of the proposed structures.", "reaction": "PF3(g) → PF3*", "its_energy_eV": {"covered": {"rev-vdW-DF2": -0.31, "r²SCAN+rVV10": -0.35, "optB88-vdW": -0.38, "RPBE": 0.17, "range": "0.55 eV, 182% of their mean size (0.07 eV without RPBE)", "signs": "differ, but only by RPBE's"}, "clean": {"rev-vdW-DF2": -1.3, "r²SCAN+rVV10": -1.69, "optB88-vdW": -1.26, "RPBE": -0.71}}, "rise_from_the_clean_face_eV": {"rev-vdW-DF2": 0.99, "r²SCAN+rVV10": 1.33, "optB88-vdW": 0.88, "RPBE": 0.88, "range": "0.45 eV, 44% of their mean size (0.45 eV without RPBE)", "signs": "agree"}, "in_rev-vdW-DF2": {"bonded": "no bond to the slab", "bonded_on_the_clean_face": "P to 1 Ir", "bonds_to_the_slab_Å": "none, and the nearest contact is 3.43 Å", "own_bonds_Å": {"F1–P2": 1.6, "P2–F3": 1.6, "P2–F4": 1.59}, "bader_charge_e": -0.08, "bader_charges_e": {"F1": -0.8, "P2": 2.31, "F3": -0.8, "F4": -0.79}, "work_function_eV": {"the_layer_alone": 4.77, "with_it": 4.98}, "wavenumbers_cm-1": "22 27 36 38 60 78 317 319 442 770 777 799", "structure_Å": "F1 0.00 0.00 5.04; P2 0.11 -1.51 4.54; F3 -1.39 -1.95 4.88; F4 0.80 -2.11 5.85"}, "notes": ["PF3* is bound differently on the clean face (P to 1 Ir), so the two faces' values are of unlike states."], "run_times": ["a search for a fragment's layers with the learned potential PET-MAD (132 atoms): 5,184 s on 16 vCPUs (AMD EPYC).", "anneals by molecular dynamics, and relaxations with a learned potential, and not DFT (122 atoms): 131 s on one shared H100.", "relaxations with a learned potential, and not DFT, 2 runs (122 to 126 atoms): 2 to 28 s each on one shared H100.", "rev-vdW-DF2 relaxation of a slab in our DFT code, 9 runs (122 to 126 atoms): 111 to 1,043 s each on 16 vCPUs (AMD EPYC, Intel Xeon).", "rev-vdW-DF2 single point on a slab in our DFT code, with a search for lower electronic states, 4 runs (122 to 126 atoms): 140 to 662 s each on 16 vCPUs (AMD EPYC, Intel Xeon).", "a search for a fragment's poses with the learned potential PET-MAD (126 atoms): 696 s on 16 vCPUs (AMD EPYC).", "r²SCAN+rVV10 single point on a slab in our DFT code, with a search for lower electronic states, 2 runs (122 to 126 atoms): 156 to 224 s each on 16 vCPUs (AMD EPYC).", "optB88-vdW single point on a slab in our DFT code, with a search for lower electronic states, 2 runs (122 to 126 atoms): 58 to 60 s each on 16 vCPUs (AMD EPYC, Intel Xeon).", "RPBE single point on a slab in our DFT code, with a search for lower electronic states, 2 runs (122 to 126 atoms): 73 to 109 s each on 16 vCPUs (Intel Xeon).", "rev-vdW-DF2 force constants of an adsorbate by finite differences in our DFT code (126 atoms): 1,234 s on 16 vCPUs (Intel Xeon)."]}